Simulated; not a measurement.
{"formula": "IrTe2", "space_group": "C2", "property": "Bader charges", "method": {"name": "r²SCAN+rVV10, with Bader's analysis of the density", "program": "our DFT code", "known_error": "In our tests on over 100 crystals, our DFT code's and VASP's mean charges of an element differed by 0.01 e in the median, and by about 0.3 e at most, in perchlorates, where our DFT code's match a calculation with all the electrons."}, "notes": ["Sites are numbered by element in the order of the structure's list, and are given only where an element's atoms differ by 0.05 e or more.", "A Bader charge is not an oxidation state: in a salt it's usually smaller, and in an alloy it also counts how the atoms share the space.", "Our own script averages the atoms' charges, and gives any maximum of the density on a bond between two like atoms of a non-metal or metalloid to those atoms.", "Electrons between the atoms, as in an electride, count as an atom's unless the density has a maximum there.", "The values leave out spin–orbit coupling.", "The remaining notes are on the crystal's structure and ground state.", "A real form can lie above another if it is made at high pressure or temperature. DFT can also misrank two forms, as r²SCAN puts rutile above anatase, and hcp Co above bcc."], "structure": {"cell": {"a": 12.864, "b": 3.981, "c": 22.843, "beta": 92.22}, "sites": [["Ir", "2a", 0, 0, 0], ["Ir", "2b", 0, 0.3433, 0.5], ["Ir", "4c", 0.1333, 0.8409, 0.3725], ["Ir", "4c", 0.1359, 0.5109, 0.8687], ["Ir", "4c", 0.2296, 0.8332, 0.7581], ["Te", "4c", 0.0017, 0.3422, 0.6156], ["Te", "4c", 0.0023, 0.0042, 0.1159], ["Te", "4c", 0.0961, 0.3423, 0.7578], ["Te", "4c", 0.1326, 0.84, 0.2574], ["Te", "4c", 0.1335, 0.499, 0.9863], ["Te", "4c", 0.1363, 0.8431, 0.4891], ["Te", "4c", 0.2309, 0.5021, 0.1313], ["Te", "4c", 0.2322, 0.8415, 0.6398]], "relaxed_in": "r²SCAN+rVV10", "starting_structure": "a measured one from the Crystallography Open Database"}, "values": {"mean_charges_e": {"Ir": -0.41, "Te": 0.2}, "charges_of_unlike_sites_e": {"Te1": 0.18, "Te2": 0.17, "Te3": 0.25, "Te4": 0.19, "Te5": 0.2, "Te6": 0.18, "Te7": 0.24, "Te8": 0.22}, "mean_basin_volumes_Å3": {"Ir": 20.1, "Te": 26.5}}, "ground_state": {"method": "r²SCAN+rVV10", "program": "our DFT code", "energy_above_hull_meV_per_atom": 32, "magnetic_order": "none"}, "notes_on_the_results": {"notes": ["The remaining notes are on the crystal's structure and ground state.", "The crystal lies 32 meV per atom above another structure of this formula, one from the Materials Project in space group C2/m."]}, "run_times": {"this_property": ["Our DFT code, r²SCAN+rVV10 single point with Bader charges (24 atoms, 225 k-points): 2.5 min on 16 vCPUs (Intel Xeon)."]}}